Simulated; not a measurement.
{"formula": "ThHfFe2H6", "space_group": "R-3m", "property": "band gap under pressure", "method": {"name": "r²SCAN, from cells of slightly less and more volume with the shape and atoms relaxed, at 0 K", "program": "dft", "known_error": "In our tests of r²SCAN on nine mostly stiff crystals without moments, the gap's dE/d ln V was on average 1.0 eV from the measured one and its dE/dP 7 meV per GPa, though a soft crystal's error per GPa can be many times that."}, "notes": ["The slopes leave out spin–orbit coupling, which can change them.", "The remaining notes are on the crystal's structure and ground state.", "r²SCAN puts the magnetic metals Cr, Fe and Co too low in energy beside many of their compounds, so this crystal's energy above the hull may be too high."], "caution": "Some of these results are doubtful; see the notes after them.", "structure": {"cell": {"a": 4.409, "c": 16.176}, "sites": [["Th", "3a", 0, 0, 0], ["Hf", "3b", 0, 0, 0.5], ["Fe", "6c", 0, 0, 0.2126], ["H", "18h", 0.1636, 0.8364, 0.3976]], "relaxed_in": "r²SCAN", "starting_structure": "a calculated one from the Alexandria database"}, "values": {"gap_slope_with_pressure_meV_per_GPa": 1.7, "gap_slope_with_log_volume_eV": -0.24, "least_direct_gap_slope_with_log_volume_eV": -0.32, "hydrostatic_bulk_modulus_GPa": 144}, "ground_state": {"method": "r²SCAN", "program": "dft", "energy_above_hull_meV_per_atom": 58, "band_gap_eV": 0.85, "band_gap_with_spin_orbit_eV": 0.83, "magnetic_order": "none"}, "notes_on_the_results": {"notes": ["With 2% less and more volume (steps of 0.02 in ln V), and the shape and atoms relaxed, the pressure changes by +3.00 and −2.77 GPa, which is a bulk modulus of 144 GPa. Each 1% of volume changes a by 0.29% and c by 0.42%.", "The r²SCAN gap changes by +4 meV when squeezed and by −5 meV when stretched, so dE/d ln V is −0.24 eV and dE/dP is 1.7 meV per GPa.", "The least direct gap changes by +6 meV when squeezed and by −7 meV when stretched, so its dE/d ln V is −0.32 eV and its dE/dP is 2.2 meV per GPa.", "A slope of under 1 eV in the volume is within the method's error, so even its sign is unsure.", "The remaining notes are on the crystal's structure and ground state.", "At its size, the gap in r²SCAN is typically 20 to 40% too narrow, by our tests, and can be under half the real one."]}, "run_times": {"this_property": ["r²SCAN relaxation in a fixed cell, 5 runs (10 atoms, 500 k-points): from 3 s (2 steps) to 24 s (4 steps) on 16 vCPUs, summing to 48 s.", "r²SCAN single point with band energies, 3 runs (10 atoms, 245 k-points): from 8 s (bands at 51 k-points) to 17 s (bands at 42 k-points) on 4 vCPUs, summing to 42 s.", "Together these used 16 vCPU-minutes."]}}